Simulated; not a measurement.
{"material": "amorphous SiO₂/largely crystalline HfO₂ with an oxide layer of Tm, at 10.9×10¹⁴ cations/cm²", "family": "thinner and thicker dipole layers between amorphous silica and largely crystalline hafnia", "design": {"dopant": "Tm", "codopant": null, "share": 50, "cations": 12}, "added_cations_1e14_per_cm2": {"Tm": 10.88}, "method": "Learned potentials made this structure. NEP89 quenched the two films, and PET-MAD relaxed them, and then, with every mass set to 25 u, melted the middle of the stack at 5000 K, held it at 3200 K for 4.5 ps, cooled it to 1400 K in 9 ps and then to 100 K, and relaxed it. r²SCAN in our DFT code at 500 eV (PAW, Γ point, dipole correction) then relaxed it for up to 12 steps, towards 0.12 eV/Å. Atoms tagged 0 stayed where the potentials put them, and those tagged 2 moved as one body. The undoped stacks' and crystalline oxides' values were calculated beforehand in our DFT code, with the same PAW files. A threshold shift is the vacuum step of a blank, which is the same stack with a layer of HfO₂, less this stack's. The learned potential is poor for open 4f shells, so it melted Lu in place of Tm, and only the DFT relaxation tells the two apart. There Tm is trivalent, with its 4f electrons held in the core, so their levels are left out of the gap. The blank's layer has as many cations as this one. What HSE06 adds to the blank is taken from a blank with eight. No cell was tested for whether bonds still join the silica to the hafnia.", "check_against_measurements": "At this dose the method failed its check. With La, Al and Y, mean shifts from the blank were 0.37 V off, where predicting no shift gives 0.29, though the three came out in the measured order. From the stack with no layer, which wasn't the check's zero, they were 0.20 V off. The measured values were interpolated or scaled from other doses, and the other elements and quantities are unchecked at this one. No measured shift was compared for Tm.", "limits": "There is no silicon channel, gate metal or fixed charge, and the layer was put at the interface by hand. The potentials have no explicit long-range electrostatics. PET-MAD's energies favour large dipoles more than r²SCAN's do, so it probably exaggerates differences between layers. The slab's free faces can set its gap. The melt's height is fixed by an assumed volume for each oxide, which the added thickness mostly repeats.", "note": "This is one small glass. Its step scatters from glass to glass by 0.6 to 1.2 V, depending on the layer, so only the mean of many is a prediction. A state's shares are as our DFT code divides it among the atoms, and another division would give other shares.", "caution": "Some of these results are doubtful; see the notes after them.", "zero_of_the_shifts": "The blank only adds HfO₂ to HfO₂, which should shift nothing, yet its vacuum step lies 0.41 ± 0.05 V from that of the stack with no layer, for an unknown cause. So the zero of these shifts is unsure by about that much, and those from the blank were mostly more negative than the measured ones. This layer's mean shift is negative from the blank and positive from the stack with no layer, so the calculation doesn't show which way it moves a threshold.", "threshold_shift_of_all_cells_V": {"mean": -0.392, "standard_error": 0.08, "cells": 128, "mean_from_the_stack_with_no_layer": 0.018}, "r2SCAN": {"vacuum_step_hafnia_less_silica_eV": -2.041, "slab_gap_eV": 3.337, "highest_filled_state_shares": {"O": 0.94, "Si": 0.02, "Hf": 0.0, "Tm": 0.04}, "lowest_empty_state_shares": {"O": 0.38, "Si": 0.0, "Hf": 0.61, "Tm": 0.01}, "threshold_shift_V": 0.212, "largest_force_left_eV_per_angstrom": 0.264, "dopants": {"Tm": {"effective_coordination_number": 5.01, "oxygen_bond_angstrom": 2.195, "share_of_its_oxygens_on_Si": 0.42, "share_of_its_oxygens_on_Hf": 0.55}}, "Si_O_Si_bridges": 39, "oxygens_on_one_Si": 18, "O_O_bonds": 0}, "structure_from_the_learned_potentials": {"cell_angstrom": [10.5, 10.5, 30.0], "elements": "O Si O O O O Si O O O Si O O O Si O O Si O Si O Si O O O Si O Si Si O Si Si O O O O Si O O O O O Si O O O O O Si Si Si Si O O O O O O O O Si O O Si Si Si O O Si O Si O O Hf O Hf Hf Hf Hf O Hf O Hf Hf O O Hf O Hf O Hf O Hf O O Hf O O O Hf O Hf O O O O O O O O O O Hf O O O O O O O O O O O Hf Hf Hf O Hf O O Hf O O O O Hf O Hf O Hf O O O O O Tm Tm Tm O O O O O Tm O O O Tm O Tm Tm Tm O Tm O O Tm O O O Tm Tm O", "tags": "010100001001101001000101011101000010001111011110110101011011111010010011112211221221121212112222111112212221122121222111122212211112121112222121111111111111111111111111111111", "positions_angstrom": [[2.121, 7.28, 5.063], [6.728, 8.545, 9.793], [10.264, 1.556, 7.798], [9.64, 2.946, 15.0], [2.691, 8.242, 7.553], [8.355, 8.876, 6.618], [4.831, 10.38, 5.947], [0.05, 10.174, 5.838], [3.469, 2.968, 11.231], [6.27, 8.581, 8.186], [0.687, 0.964, 6.575], [2.026, 0.866, 12.0], [1.504, 2.413, 9.651], [10.127, 7.461, 5.434], [9.188, 8.717, 11.584], [0.096, 8.623, 7.85], [5.405, 4.219, 6.213], [5.296, 5.942, 9.976], [1.073, 3.748, 7.403], [0.381, 2.865, 8.558], [3.674, 9.359, 5.369], [9.825, 3.583, 11.176], [3.021, 3.514, 5.54], [0.517, 5.048, 16.547], [0.8, 4.905, 5.079], [4.972, 3.428, 11.686], [9.701, 7.159, 11.484], [4.644, 9.184, 11.951], [0.868, 6.426, 5.647], [3.828, 6.487, 10.368], [1.425, 3.586, 5.828], [3.498, 0.993, 8.17], [4.831, 1.484, 5.473], [4.603, 10.494, 7.539], [8.273, 8.94, 10.203], [6.742, 6.724, 6.456], [9.913, 8.779, 6.388], [4.023, 2.496, 7.772], [3.39, 0.763, 9.75], [5.565, 4.68, 10.895], [0.682, 7.8, 16.519], [0.439, 4.774, 11.459], [6.857, 8.356, 6.7], [1.481, 7.412, 9.735], [5.919, 9.067, 19.197], [9.752, 3.627, 9.499], [6.484, 6.999, 10.255], [1.055, 6.288, 7.266], [2.624, 7.404, 10.878], [0.3, 6.201, 12.172], [1.317, 7.613, 8.156], [2.053, 4.545, 16.637], [0.813, 2.128, 5.425], [2.904, 5.373, 15.47], [2.126, 0.716, 7.317], [8.24, 8.993, 12.85], [10.118, 2.064, 11.549], [6.137, 9.443, 5.704], [8.751, 3.938, 12.44], [3.208, 8.851, 11.248], [2.519, 1.752, 10.727], [7.343, 1.417, 14.54], [6.997, 5.923, 14.332], [5.452, 5.758, 6.826], [9.261, 10.053, 17.994], [3.242, 7.932, 6.035], [4.287, 6.706, 6.22], [5.725, 9.407, 10.748], [4.372, 2.923, 6.229], [5.309, 5.519, 8.433], [1.137, 10.306, 12.904], [1.838, 6.824, 12.204], [4.777, 1.865, 20.821], [6.868, 1.656, 16.516], [2.463, 3.369, 22.916], [4.213, 4.783, 23.402], [6.887, 4.79, 17.72], [9.109, 2.691, 19.426], [4.212, 10.03, 23.415], [5.967, 5.895, 23.121], [6.13, 7.912, 20.831], [9.462, 3.365, 22.92], [0.712, 4.78, 23.402], [2.828, 8.65, 20.712], [5.385, 6.062, 17.014], [2.462, 0.643, 23.119], [9.325, 8.897, 20.731], [4.212, 8.656, 24.887], [2.118, 8.872, 17.47], [7.709, 3.408, 24.874], [5.963, 0.471, 20.118], [4.243, 7.187, 20.897], [9.464, 2.114, 24.503], [2.462, 8.617, 22.932], [4.209, 3.411, 24.872], [0.714, 10.028, 23.415], [8.706, 8.574, 18.352], [7.354, 2.038, 20.32], [0.782, 4.896, 21.265], [9.376, 5.711, 20.887], [6.055, 8.882, 15.686], [7.715, 4.781, 23.405], [0.712, 6.215, 24.932], [9.316, 0.227, 19.528], [4.213, 0.972, 24.932], [5.96, 3.37, 22.918], [5.96, 8.618, 22.932], [10.315, 7.263, 19.96], [7.676, 4.611, 21.307], [0.713, 0.971, 24.933], [0.716, 3.409, 24.872], [2.647, 4.703, 18.161], [2.463, 7.362, 24.511], [4.0, 4.494, 21.136], [7.718, 6.214, 24.935], [9.462, 0.638, 23.124], [5.965, 0.643, 23.121], [0.762, 9.736, 21.132], [10.475, 6.151, 13.776], [5.466, 4.027, 18.94], [2.022, 9.248, 13.808], [9.464, 5.893, 23.117], [9.461, 8.614, 22.93], [4.213, 6.216, 24.931], [5.894, 3.472, 20.808], [7.711, 10.028, 23.417], [5.963, 2.119, 24.502], [2.608, 10.047, 19.229], [2.194, 3.497, 20.798], [7.913, 2.946, 17.792], [0.379, 2.305, 20.715], [2.464, 2.119, 24.501], [4.418, 9.768, 21.267], [2.462, 5.895, 23.116], [8.164, 6.194, 16.935], [9.273, 4.722, 19.158], [1.018, 0.808, 19.507], [7.713, 0.969, 24.937], [9.464, 7.361, 24.511], [0.713, 8.656, 24.887], [5.965, 7.364, 24.512], [6.374, 6.496, 19.298], [7.708, 8.655, 24.888], [0.008, 2.068, 18.136], [3.273, 8.092, 16.062], [4.987, 7.968, 12.989], [3.721, 1.792, 17.493], [9.088, 1.761, 13.327], [4.175, 5.92, 19.028], [4.818, 3.758, 13.32], [0.301, 0.652, 14.054], [4.935, 1.275, 15.694], [7.468, 9.786, 21.231], [2.602, 7.548, 18.954], [5.537, 1.705, 13.623], [6.004, 2.208, 11.664], [0.375, 10.103, 17.714], [6.216, 3.669, 16.107], [10.069, 6.486, 17.784], [2.22, 2.934, 16.283], [6.826, 7.965, 13.954], [1.751, 7.182, 14.773], [5.093, 5.111, 14.994], [0.059, 9.595, 11.854], [4.07, 9.76, 15.065], [2.541, 2.174, 19.341], [2.672, 0.185, 16.579], [8.888, 4.858, 14.414], [8.085, 7.295, 21.166], [4.597, 10.433, 13.0], [8.438, 0.338, 16.89], [0.493, 1.678, 16.036], [6.649, 7.897, 17.504], [5.712, 1.079, 18.182]]}, "structure_after_r2SCAN": {"cell_angstrom": [10.5, 10.5, 30.0], "elements": "O Si O O O O Si O O O Si O O O Si O O Si O Si O Si O O O Si O Si Si O Si Si O O O O Si O O O O O Si O O O O O Si Si Si Si O O O O O O O O Si O O Si Si Si O O Si O Si O O Hf O Hf Hf Hf Hf O Hf O Hf Hf O O Hf O Hf O Hf O Hf O O Hf O O O Hf O Hf O O O O O O O O O O Hf O O O O O O O O O O O Hf Hf Hf O Hf O O Hf O O O O Hf O Hf O Hf O O O O O Tm Tm Tm O O O O O Tm O O O Tm O Tm Tm Tm O Tm O O Tm O O O Tm Tm O", "tags": "010100001001101001000101011101000010001111011110110101011011111010010011112211221221121212112222111112212221122121222111122212211112121112222121111111111111111111111111111111", "positions_angstrom": [[2.121, 7.28, 5.063], [6.746, 8.542, 9.749], [10.264, 1.556, 7.798], [9.308, 2.552, 14.771], [2.691, 8.242, 7.553], [8.355, 8.876, 6.618], [4.831, 10.38, 5.947], [0.05, 10.174, 5.838], [3.481, 2.996, 11.095], [6.27, 8.581, 8.186], [0.687, 0.964, 6.575], [2.033, 0.879, 11.962], [1.49, 2.426, 9.645], [10.127, 7.461, 5.434], [9.286, 8.751, 11.407], [0.096, 8.623, 7.85], [5.405, 4.219, 6.213], [5.316, 5.915, 9.972], [1.073, 3.748, 7.403], [0.381, 2.865, 8.558], [3.674, 9.359, 5.369], [9.675, 3.491, 11.075], [3.021, 3.514, 5.54], [0.426, 4.568, 16.31], [0.8, 4.905, 5.079], [5.02, 3.384, 11.49], [9.613, 7.144, 11.499], [4.574, 9.161, 11.771], [0.868, 6.426, 5.647], [3.814, 6.303, 10.453], [1.425, 3.586, 5.828], [3.498, 0.993, 8.17], [4.831, 1.484, 5.473], [4.603, 10.494, 7.539], [8.316, 8.896, 10.065], [6.742, 6.724, 6.456], [9.913, 8.779, 6.388], [4.023, 2.496, 7.772], [3.383, 0.74, 9.742], [5.728, 4.618, 10.782], [0.7, 7.478, 16.188], [0.306, 4.684, 11.348], [6.857, 8.356, 6.7], [1.447, 7.276, 9.708], [5.839, 8.565, 18.8], [9.669, 3.585, 9.407], [6.449, 7.029, 10.292], [1.055, 6.288, 7.266], [2.589, 7.26, 10.837], [0.168, 6.073, 12.11], [1.317, 7.613, 8.156], [1.972, 4.154, 16.52], [0.813, 2.128, 5.425], [2.892, 5.077, 15.512], [2.126, 0.716, 7.317], [8.39, 9.284, 12.64], [10.032, 1.974, 11.403], [6.137, 9.443, 5.704], [8.562, 3.831, 12.247], [3.184, 8.739, 11.039], [2.52, 1.758, 10.684], [7.161, 0.986, 14.175], [6.939, 5.948, 14.021], [5.452, 5.758, 6.826], [9.25, 9.773, 17.576], [3.242, 7.932, 6.035], [4.287, 6.706, 6.22], [5.762, 9.434, 10.691], [4.372, 2.923, 6.229], [5.309, 5.519, 8.433], [1.215, 10.177, 12.747], [1.745, 6.686, 12.149], [4.678, 1.409, 20.178], [6.931, 1.392, 16.137], [2.334, 2.939, 22.458], [4.084, 4.353, 22.944], [6.986, 4.458, 17.489], [9.002, 2.342, 19.23], [4.084, 9.6, 22.958], [5.838, 5.465, 22.664], [6.025, 7.452, 20.451], [9.333, 2.936, 22.462], [0.584, 4.351, 22.944], [2.732, 8.23, 20.302], [5.406, 5.781, 16.773], [2.334, 0.213, 22.662], [9.226, 8.523, 20.283], [4.083, 8.227, 24.43], [2.13, 8.58, 17.12], [7.58, 2.978, 24.417], [5.944, 0.0, 19.696], [4.141, 6.744, 20.481], [9.335, 1.685, 24.046], [2.333, 8.187, 22.474], [4.081, 2.981, 24.415], [0.585, 9.599, 22.958], [8.677, 8.286, 17.905], [7.259, 1.586, 20.035], [0.596, 4.559, 20.83], [9.231, 5.365, 20.451], [6.134, 8.674, 15.361], [7.586, 4.351, 22.948], [0.584, 5.785, 24.475], [9.203, -0.114, 19.138], [4.085, 0.542, 24.475], [5.831, 2.941, 22.46], [5.832, 8.188, 22.475], [10.226, 6.906, 19.542], [7.594, 4.13, 20.839], [0.585, 0.541, 24.476], [0.587, 2.98, 24.415], [2.337, 4.329, 18.176], [2.334, 6.932, 24.054], [3.923, 4.074, 20.69], [7.59, 5.785, 24.478], [9.334, 0.208, 22.667], [5.836, 0.214, 22.664], [0.628, 9.344, 20.728], [10.354, 5.912, 13.697], [5.311, 3.538, 18.39], [2.076, 9.079, 13.601], [9.336, 5.463, 22.66], [9.332, 8.185, 22.473], [4.084, 5.786, 24.474], [5.751, 3.025, 20.324], [7.583, 9.599, 22.96], [5.835, 1.689, 24.045], [2.527, 9.676, 18.918], [2.053, 3.269, 20.195], [7.806, 2.563, 17.6], [0.296, 1.967, 20.388], [2.335, 1.69, 24.044], [4.332, 9.327, 20.837], [2.333, 5.465, 22.659], [8.152, 5.872, 16.549], [9.064, 4.422, 18.714], [0.927, 0.453, 19.194], [7.585, 0.54, 24.48], [9.336, 6.931, 24.054], [0.584, 8.226, 24.43], [5.836, 6.934, 24.055], [6.35, 5.947, 19.031], [7.58, 8.225, 24.431], [-0.123, 1.77, 17.894], [3.327, 7.777, 15.721], [4.942, 7.989, 12.855], [3.826, 1.433, 17.347], [8.948, 1.245, 13.033], [4.126, 5.55, 18.614], [4.816, 3.756, 13.102], [0.283, 0.421, 13.874], [4.933, 1.204, 15.492], [7.37, 9.364, 20.813], [2.559, 7.175, 18.533], [5.368, 1.656, 13.424], [5.967, 2.105, 11.466], [0.377, 9.809, 17.382], [6.57, 3.562, 15.604], [10.057, 6.16, 17.414], [2.221, 2.58, 16.177], [6.927, 7.965, 13.551], [1.804, 6.849, 14.517], [5.164, 5.023, 14.769], [0.223, 9.512, 11.577], [4.112, 9.511, 14.787], [2.41, 1.771, 18.988], [2.851, -0.176, 16.366], [8.638, 4.557, 14.264], [7.988, 6.925, 20.764], [4.427, 10.414, 12.774], [8.57, 0.1, 16.404], [0.311, 1.526, 15.798], [6.652, 7.559, 17.079], [5.875, 0.565, 17.771]]}, "notes_on_the_results": {"known_limit": "Where our DFT code holds a lanthanide's 4f shell in the core, it uses pslibrary's PAW files with an added f projector. That projector was set by agreement with VASP, so a repeat in VASP isn't wholly independent. "}, "run_times": ["melt and quench of 2 cells with the learned potential PET-MAD, 64 runs (174 atoms): 3,238 to 5,021 s each on 4 vCPUs (AMD EPYC).", "r²SCAN relaxation in our DFT code, 128 runs (174 atoms): 156 to 1,093 s each on 16 vCPUs (AMD EPYC, Intel Xeon).", "HSE06 single point in our DFT code, 4 runs (174 atoms): 609 to 1,750 s each on 16 vCPUs (AMD EPYC, Intel Xeon)."]}